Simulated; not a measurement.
{"formula": "YH3", "space_group": "P6_3cm", "property": "spontaneous polarisation and its reversal", "method": {"name": "r²SCAN, by the Berry phase along a path from a relaxed non-polar structure, at 0 K", "program": "The DFT code, with our own scripts for that structure, the path, the branch and the barrier", "known_error": "The error of these figures isn't known, since our tests against measurement counted no such run."}, "notes": ["Of four far references that were found, DFT was given only the two that a learned potential, PET-OMat, chose after relaxing each itself. No value here is the potential's.", "References were sought only in the crystal's primitive cell. An antipolar order that needs a larger cell wasn't tried, and could lie far lower, even below the crystal."], "caution": "Some of these results are doubtful; see the notes after them.", "values": {"spontaneous_polarisation_μC_per_cm2": null, "switching_barrier_upper_bound_meV_per_atom": null, "polar_well_depth_upper_bound_meV_per_atom": null, "ideal_switching_field_upper_bound_MV_per_cm": null}, "structure": {"cell": {"a": 6.331, "c": 6.607}, "sites": [["Y", "6c", 0.3292, 0, 0], ["H", "2a", 0, 0, 0.0651], ["H", "4b", "1/3", "2/3", 0.4545], ["H", "6c", 0.3001, 0, 0.3403], ["H", "6c", 0.3571, 0, 0.6586]], "relaxed_in": "r²SCAN", "starting_structure": "a calculated one from the Materials Project"}, "ground_state": {"method": "r²SCAN", "program": "dft", "energy_above_hull_meV_per_atom": 0, "magnetic_order": "none"}, "notes_on_the_results": {"notes": ["Those differ slightly, which adds to the error of any difference between the runs, and can by itself fail a check.", "This run failed a check, so its figures are only in these notes, as calculated, and aren't given as values. In r²SCAN the crystal's own gap is only 0.14 eV, under our limit of 0.15 eV, below which a Berry phase may not be converged.", "The polarisation came out as 1.5 μC/cm², along +c. The polarisation is the change from the reference, a non-polar structure halfway to the reversed crystal, on the one branch that the Berry phase follows over 5 points of a path from there to the crystal, which are interpolated and not relaxed. It is the charge that this route carries, and one that moves other atoms, or turns whole molecules, can give another size or the opposite sign.", "Relaxed with its symmetry held, the reference has space group P-3c1, and came out 0.4 meV per atom above the crystal.", "With its own axes and origin, it has a = 6.332 Å and c = 6.609 Å, with Y at 6f (0.3374, 0, 0.25), H at 2a (0, 0, 0.25), H at 4d (1/3, 2/3, 0.1887) and H at 12g (0.0316, 0.3526, 0.9091).", "From the reference to the crystal, the crystal's sites move along the polarisation by Y +0.02, H1 +0.05, H2 −0.08, H3 +0.02 and H4 +0.02 Å, measured from the mean of the H atoms.", "Barrier to reversal: 0.4 meV per atom, since the reference is the top of the path. Another route could be easier.", "Ideal switching field: 8.0 MV/cm, from the path's steepest slope of the energy against the polarisation, with the whole crystal turning over at once. Real crystals switch at far lower fields, by moving the walls between domains, if they don't break down first.", "The path has a gap at every point that was calculated, and the reference's is 0.07 eV.", "Another reference, in space group P6_3/mmc, lies 8.7 meV per atom above the crystal. It gives no polarisation, since it has no gap, or nearly none, in r²SCAN (whose gaps are usually too narrow).", "The search went on to far references, which take a large shear, or a shift of over 1.2 Å for some atom or 0.56 Å as a root mean square. Their paths' values are printed only for comparison, since a real crystal may well not switch by so long a route.", "A far one, in space group P-1, lies 128 meV per atom above the crystal. Its unrelaxed path's barrier is 128 meV per atom, and it carries 21.6 μC/cm².", "A far one, in space group C2/m, lies 81.2 meV per atom above the crystal. Its unrelaxed path's barrier is 187 meV per atom, and it carries 21.6 μC/cm².", "The remaining notes are on the crystal's structure and ground state.", "In r²SCAN, a gap as narrow as this crystal's is often half the real one, or less."]}, "run_times": {"this_property": ["r²SCAN relaxation, 8 runs (24 atoms): from 5 s (6×6×6 k-mesh, 5 steps) to 28 s (120 k-points, 8 steps) on 16 vCPUs (Intel Xeon), summing to 85 s.", "r²SCAN single point, 4 runs (24 atoms): from 5 s (192 k-points) to 11 s (210 k-points) on 16 vCPUs (Intel Xeon), summing to 34 s.", "r²SCAN single point (8 atoms, 576 k-points): 10 s on 4 vCPUs (Intel Xeon).", "r²SCAN single point with band energies, 5 runs: from 4 s (24 atoms, 243 k-points, bands at 3 k-points) to 23 s (24 atoms, 48 k-points, bands at 191 k-points) on 16 vCPUs (Intel Xeon), summing to 50 s.", "r²SCAN single point with band energies, 3 runs (8 atoms, 288 k-points): from 7 s (bands at 10 k-points) to 8 s (bands at 44 k-points) on 4 vCPUs (Intel Xeon), summing to 23 s.", "r²SCAN single point with Berry-phase polarisation, 3 runs (24 atoms, 7×7×7 k-mesh): 12 to 21 s each on 16 vCPUs, summing to 48 s.", "r²SCAN single point with Berry-phase polarisation, 21 runs (24 atoms, 7×7×7 k-mesh): 8 to 31 s each on 16 vCPUs, summing to 5.7 min.", "r²SCAN single point with Berry-phase polarisation (24 atoms, 7×7×7 k-mesh): 25 s on 4 vCPUs (Intel Xeon).", "The learned potential PET-OMat, screening of polarisation-switching paths (24 atoms, 4 paths): 22 s on 4 vCPUs (Intel Xeon).", "Together these used 2.6 vCPU-hours."]}}